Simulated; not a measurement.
{"formula": "GaAl3N4", "space_group": "P-43m", "property": "second-order optical susceptibility", "method": {"name": "r²SCAN perturbation theory to third order, for the electrons at low frequency with the ions held", "program": "The DFT code for the response for the crystal's structure, with our own scripts for the figures over directions", "known_error": "In our tests on 17 crystals with gaps over 1.5 eV in r²SCAN, a main entry was typically 15% from the one measured with infrared light and at worst 3 times it, in NaNO₂, and small entries were far rougher."}, "notes": ["The response has local fields but no excitons, and keeps r²SCAN's own gap, which is about 4.0 eV on its k-mesh, though a mesh can miss the band edges.", "d is half of χ⁽²⁾, in Voigt's notation with x, y and z along a, b and c. Symmetry, and Kleinman's at low frequency, gives the entries that aren't listed, and all change sign in the inverted crystal.", "A powder's d is Kurtz and Perry's root mean square over orientations, which ignores phase matching. The largest d is a size, without its sign.", "Miller's ratio is the powder's d over the cube of the mean linear susceptibility.", "A direction in square brackets is a lattice vector's.", "The remaining notes are on the crystal's structure and ground state.", "The gap in r²SCAN is typically 20 to 30% too narrow, by our tests."], "caution": "The crystal's structure or ground state is in some doubt; see the notes after the results.", "structure": {"cell": {"a": 4.401}, "sites": [["Ga", "1a", 0, 0, 0], ["Al", "3c", 0, 0.5, 0.5], ["N", "4e", 0.2555, 0.2555, 0.2555]], "relaxed_in": "r²SCAN", "starting_structure": "a calculated one from the Open Quantum Materials Database"}, "values": {"powder_d_pm_per_V": 1.04, "largest_d_with_pump_and_harmonic_polarised_alike_pm_per_V": 1.42, "light_polarised_for_that_d": "along [111]", "d_pm_per_V": {"d14": 1.23}, "refractive_index": 2.134, "miller_ratio_pm_per_V": 0.023}, "ground_state": {"method": "r²SCAN", "program": "dft", "energy_above_hull_meV_per_atom": 20, "magnetic_order": "none"}, "notes_on_the_results": {"notes": ["The structure was relaxed with older ones.", "The remaining notes are on the crystal's structure and ground state.", "Another structure of this formula, one from Alexandria in space group Pmn2_1, lies 18 meV per atom below the crystal."]}, "run_times": {"this_property": ["r²SCAN DFPT Raman tensors and χ⁽²⁾ with their ground state (8 atoms, 4×4×4 k-mesh, further k-points of its own for the field's response): 24 s on 16 vCPUs (Intel Xeon)."]}}